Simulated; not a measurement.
{"material": "amorphous SiO₂/largely crystalline HfO₂ with an oxide layer of 75% C and 25% Ag", "family": "dipole layers between amorphous silica and largely crystalline hafnia", "design": {"dopant": "C", "codopant": "Ag", "share": 25}, "added_cations_1e14_per_cm2": {"Ag": 1.81, "C": 5.44}, "method": "Learned potentials made this structure. NEP89 quenched the two films, and PET-MAD relaxed them, and then, with every mass set to 25 u, melted the middle of the stack at 5000 K, held it at 3200 K for 4.5 ps, cooled it to 1400 K in 9 ps and then to 100 K, and relaxed it. r²SCAN at 500 eV (PAW, Γ point, dipole correction) then relaxed it for up to 12 steps, towards 0.12 eV/Å. Atoms tagged 0 stayed where the potentials put them, and those tagged 2 moved as one body. The undoped stacks' and crystalline oxides' values were calculated beforehand in the DFT code, with the same PAW files. A threshold shift is the vacuum step of a blank, which is the same stack with a layer of HfO₂, less this stack's. In trials with C alone, no chain of bonds joined the silica to the hafnia in 12 of 16 cells. The shift of such a cell is that of two separate faces with the oxide between them, and not of a bonded gate stack. About half of the carbon was free CO₂.", "check_against_measurements": "This method missed its check: for six elements, differences between mean shifts were 0.32 V off, where 0.25 was allowed and predicting no change gives 0.44. That supports a large change's direction, and not its size. The other quantities are unchecked. No measured shift was compared for Ag. No measured shift was compared for C.", "limits": "There is no silicon channel, gate metal or fixed charge, and the layer was put at the interface by hand. The potentials have no explicit long-range electrostatics. PET-MAD's energies favour large dipoles more than r²SCAN's do, so it probably exaggerates differences between layers. The slab's free faces can set its gap. The melt's height is fixed by an assumed volume for each oxide, which the added thickness mostly repeats.", "note": "This is one small glass. Its step scatters from glass to glass by 0.6 to 1.2 V, depending on the layer, so only the mean of many is a prediction. A state's shares are as the DFT code divides it among the atoms, and another division would give other shares.", "zero_of_the_shifts": "The blank only adds HfO₂ to HfO₂, which should shift nothing, yet its vacuum step lies 0.26 ± 0.05 V from that of the stack with no layer, for an unknown cause. So the zero of these shifts is unsure by about that much, and those from the blank were mostly more negative than the measured ones.", "threshold_shift_of_all_cells_V": {"mean": -0.97, "standard_error": 0.121, "cells": 117, "mean_from_the_stack_with_no_layer": -0.696}, "r2SCAN": {"vacuum_step_hafnia_less_silica_eV": 1.924, "slab_gap_eV": 1.674, "highest_filled_state_shares": {"O": 0.52, "Si": 0.0, "Hf": 0.02, "C": 0.01, "Ag": 0.46}, "lowest_empty_state_shares": {"O": 0.66, "Si": 0.25, "Hf": 0.0, "C": 0.01, "Ag": 0.08}, "threshold_shift_V": -3.765, "largest_force_left_eV_per_angstrom": 0.415, "dopants": {"Ag": {"effective_coordination_number": 2.94, "oxygen_bond_angstrom": 2.249, "share_of_its_oxygens_on_Si": 0.2, "share_of_its_oxygens_on_Hf": 0.4}, "C": {"effective_coordination_number": 2.16, "oxygen_bond_angstrom": 1.183, "share_of_its_oxygens_on_Si": 0.0, "share_of_its_oxygens_on_Hf": 0.23}}, "Si_O_Si_bridges": 48, "oxygens_on_one_Si": 0, "O_O_bonds": 0}, "structure_from_the_learned_potentials": {"cell_angstrom": [10.5, 10.5, 30.0], "elements": "O Si O Si O O Si Si O Si O Si O O O O Si O O O O Si Si O O O Si O O O O O Si O O O O Si O O O O Si O O Si Si Si O O O Si O O Si O O O O O O Si Si O O O O O Si Si Si Si O Hf O O Hf O O O Hf Hf O O O Hf O Hf O Hf O O Hf O O O O Hf O O O O O Hf Hf O O Hf Hf O O Hf Hf O Hf O O Hf O O O O O O O O Hf O Hf O Hf O O O O O O Hf O O O Hf Hf Hf O C C O Ag O Ag O O O O C O C O O C O C O O", "tags": "001110000111110001010111100110010101011101101011111100110110000000000011112222222112121111212222121111112121222222222121111222211122121211112111111111111111111111111", "positions_angstrom": [[10.264, 2.8, 5.424], [2.263, 7.018, 6.968], [4.172, 5.777, 12.666], [7.676, 0.497, 12.019], [4.16, 7.392, 10.651], [3.798, 2.827, 8.213], [10.419, 5.594, 7.464], [8.931, 3.667, 5.932], [3.517, 6.931, 5.965], [4.871, 7.149, 12.098], [5.581, 1.86, 9.807], [4.165, 2.646, 9.767], [8.05, 4.567, 11.744], [4.928, 10.031, 10.783], [2.628, 7.058, 8.549], [5.298, 7.05, 7.789], [6.586, 6.3, 8.381], [9.207, 0.246, 12.563], [7.691, 7.498, 8.446], [8.79, 6.718, 10.665], [1.378, 5.684, 6.785], [0.04, 1.1, 12.101], [4.96, 10.06, 12.409], [8.855, 2.674, 9.848], [0.52, 0.38, 10.75], [4.754, 1.205, 6.272], [3.985, 2.627, 6.609], [7.416, 0.062, 10.457], [1.447, 1.259, 12.905], [5.816, 10.239, 8.242], [1.142, 0.468, 6.054], [4.608, 8.544, 12.926], [9.658, 3.0, 8.494], [3.982, 0.787, 12.898], [2.437, 2.69, 6.06], [2.37, 5.316, 19.212], [10.167, 6.987, 8.24], [7.447, 5.939, 11.122], [4.274, 4.078, 10.526], [6.497, 10.343, 12.919], [7.506, 3.908, 5.146], [1.599, 8.352, 10.562], [5.952, 0.278, 9.757], [3.308, 9.922, 7.364], [10.029, 2.681, 12.052], [5.055, 7.336, 6.202], [0.61, 9.502, 9.918], [9.065, 7.545, 9.289], [6.525, 5.612, 9.836], [7.478, 2.11, 12.056], [9.594, 8.955, 9.815], [3.347, 4.744, 11.694], [1.452, 8.335, 6.46], [1.031, 9.946, 8.46], [2.627, 7.128, 10.154], [3.05, 1.8, 10.641], [5.306, 8.948, 5.978], [2.245, 5.698, 10.91], [6.483, 6.842, 12.072], [5.923, 6.235, 5.336], [10.247, 4.506, 8.646], [1.723, 9.815, 7.039], [6.281, 4.722, 5.908], [6.855, 5.044, 7.397], [4.933, 3.802, 5.979], [8.547, 2.899, 7.315], [9.44, 5.187, 6.242], [0.447, 2.175, 7.909], [0.943, 2.064, 6.339], [4.836, 10.209, 6.936], [2.858, 1.817, 12.27], [8.566, 3.088, 11.386], [9.477, 5.332, 19.215], [0.657, 9.253, 19.563], [0.642, 6.378, 24.79], [0.637, 8.819, 24.852], [9.392, 2.431, 24.429], [2.388, 6.427, 22.832], [4.138, 6.376, 24.789], [2.389, 1.179, 22.848], [2.388, 7.673, 24.421], [4.131, 4.022, 19.54], [4.187, 3.875, 17.091], [9.388, 9.152, 23.039], [9.401, 0.115, 19.13], [5.891, 2.431, 24.429], [4.126, 0.025, 21.173], [5.892, 1.465, 20.683], [9.375, 8.145, 19.224], [2.403, 6.686, 20.683], [5.886, 6.431, 22.831], [4.124, 5.276, 21.165], [0.641, 5.014, 23.314], [2.389, 3.897, 23.032], [7.64, 8.82, 24.854], [0.64, 3.576, 24.848], [7.683, 0.025, 21.164], [9.389, 7.675, 24.422], [7.649, 2.556, 20.87], [4.143, 7.81, 20.96], [0.247, 6.149, 13.118], [5.892, 8.105, 19.153], [5.838, 2.847, 19.154], [9.375, 6.675, 20.693], [4.139, 10.266, 23.33], [0.606, 0.015, 21.159], [9.392, 6.427, 22.835], [0.662, 4.034, 19.625], [7.64, 10.267, 23.332], [5.891, 3.902, 23.035], [7.641, 1.134, 24.807], [2.39, 2.429, 24.43], [0.639, 10.266, 23.33], [9.393, 3.897, 23.03], [7.643, 5.014, 23.311], [0.643, 1.132, 24.806], [4.137, 8.818, 24.85], [9.395, 1.46, 20.718], [4.141, 1.132, 24.805], [8.65, 5.014, 15.53], [4.128, 2.56, 20.972], [6.408, 7.919, 15.563], [0.654, 2.558, 21.044], [5.89, 9.156, 23.042], [7.643, 3.576, 24.844], [5.89, 1.183, 22.848], [5.889, 7.674, 24.421], [4.921, 2.034, 15.892], [7.611, 9.253, 19.567], [2.362, 2.852, 19.169], [4.139, 5.013, 23.313], [2.388, 9.152, 23.039], [7.617, 7.811, 20.983], [9.39, 1.178, 22.849], [0.657, 7.799, 20.965], [7.638, 6.379, 24.785], [0.707, 6.617, 16.281], [2.39, 1.44, 20.694], [0.656, 5.288, 21.203], [0.494, 8.782, 17.073], [4.139, 3.574, 24.846], [7.624, 4.036, 19.38], [4.145, 9.281, 19.561], [5.892, 6.665, 20.679], [2.834, 9.001, 15.283], [0.592, 7.686, 16.686], [4.577, 2.95, 16.497], [2.38, 0.058, 19.22], [9.276, 1.332, 17.367], [5.887, 0.062, 19.245], [10.132, 3.887, 14.098], [7.73, 3.99, 17.291], [5.846, 5.312, 19.212], [4.222, 9.454, 17.079], [9.486, 2.871, 19.192], [8.539, 4.016, 16.283], [2.393, 8.107, 19.141], [10.102, 7.043, 13.486], [2.877, 3.446, 12.612], [7.671, 9.152, 17.064], [3.522, 9.229, 16.177], [9.474, 7.941, 13.857], [7.036, 8.518, 16.315], [7.646, 5.283, 21.111], [9.248, 2.941, 16.006]]}, "structure_after_r2SCAN": {"cell_angstrom": [10.5, 10.5, 30.0], "elements": "O Si O Si O O Si Si O Si O Si O O O O Si O O O O Si Si O O O Si O O O O O Si O O O O Si O O O O Si O O Si Si Si O O O Si O O Si O O O O O O Si Si O O O O O Si Si Si Si O Hf O O Hf O O O Hf Hf O O O Hf O Hf O Hf O O Hf O O O O Hf O O O O O Hf Hf O O Hf Hf O O Hf Hf O Hf O O Hf O O O O O O O O Hf O Hf O Hf O O O O O O Hf O O O Hf Hf Hf O C C O Ag O Ag O O O O C O C O O C O C O O", "tags": "001110000111110001010111100110010101011101101011111100110110000000000011112222222112121111212222121111112121222222222121111222211122121211112111111111111111111111111", "positions_angstrom": [[10.264, 2.8, 5.424], [2.263, 7.018, 6.968], [4.19, 5.782, 12.648], [7.694, 0.495, 12.02], [4.164, 7.401, 10.644], [3.798, 2.827, 8.213], [10.419, 5.594, 7.464], [8.931, 3.667, 5.932], [3.517, 6.931, 5.965], [4.876, 7.16, 12.098], [5.588, 1.87, 9.796], [4.17, 2.654, 9.772], [8.052, 4.566, 11.735], [4.944, 10.036, 10.782], [2.628, 7.058, 8.549], [5.298, 7.05, 7.789], [6.586, 6.3, 8.381], [9.228, 0.245, 12.554], [7.691, 7.498, 8.446], [8.795, 6.714, 10.653], [1.378, 5.684, 6.785], [0.06, 1.098, 12.103], [4.975, 10.065, 12.416], [8.868, 2.682, 9.85], [0.527, 0.382, 10.743], [4.754, 1.205, 6.272], [3.985, 2.627, 6.609], [7.43, 0.076, 10.446], [1.472, 1.249, 12.886], [5.816, 10.239, 8.242], [1.142, 0.468, 6.054], [4.608, 8.552, 12.914], [9.658, 3.0, 8.494], [4.016, 0.808, 12.885], [2.437, 2.69, 6.06], [2.979, 5.414, 19.634], [10.167, 6.987, 8.24], [7.455, 5.941, 11.126], [4.27, 4.095, 10.505], [6.516, 10.334, 12.901], [7.506, 3.908, 5.146], [1.605, 8.357, 10.551], [5.961, 0.287, 9.762], [3.308, 9.922, 7.364], [10.053, 2.68, 12.04], [5.055, 7.336, 6.202], [0.612, 9.502, 9.922], [9.066, 7.547, 9.292], [6.535, 5.616, 9.832], [7.499, 2.108, 12.053], [9.596, 8.96, 9.803], [3.354, 4.75, 11.696], [1.452, 8.335, 6.46], [1.031, 9.946, 8.46], [2.631, 7.131, 10.16], [3.06, 1.802, 10.635], [5.306, 8.948, 5.978], [2.246, 5.707, 10.914], [6.489, 6.859, 12.053], [5.923, 6.235, 5.336], [10.247, 4.506, 8.646], [1.723, 9.815, 7.039], [6.281, 4.722, 5.908], [6.855, 5.044, 7.397], [4.933, 3.802, 5.979], [8.547, 2.899, 7.315], [9.44, 5.187, 6.242], [0.447, 2.175, 7.909], [0.943, 2.064, 6.339], [4.836, 10.209, 6.936], [2.88, 1.824, 12.272], [8.584, 3.092, 11.397], [10.068, 5.429, 19.646], [1.266, 9.359, 20.008], [1.245, 6.496, 25.216], [1.24, 8.937, 25.278], [9.994, 2.55, 24.855], [2.991, 6.545, 23.258], [4.74, 6.494, 25.215], [2.992, 1.297, 23.274], [2.991, 7.791, 24.847], [4.732, 4.126, 19.974], [4.883, 3.907, 17.494], [9.991, 9.27, 23.465], [9.971, 0.207, 19.559], [6.494, 2.549, 24.855], [4.738, 0.146, 21.592], [6.496, 1.561, 21.107], [9.995, 8.236, 19.635], [3.002, 6.79, 21.108], [6.488, 6.549, 23.257], [4.727, 5.393, 21.582], [1.244, 5.132, 23.74], [2.992, 4.015, 23.458], [8.243, 8.938, 25.28], [1.242, 3.694, 25.274], [8.285, 0.14, 21.585], [9.992, 7.793, 24.848], [8.251, 2.674, 21.299], [4.739, 7.923, 21.392], [0.299, 6.196, 13.635], [6.486, 8.193, 19.575], [6.45, 2.933, 19.562], [9.987, 6.783, 21.12], [4.742, 10.384, 23.756], [1.197, 0.142, 21.575], [9.995, 6.545, 23.261], [1.261, 4.135, 20.048], [8.243, 10.385, 23.758], [6.494, 4.02, 23.46], [8.243, 1.252, 25.233], [2.992, 2.547, 24.856], [1.242, 10.384, 23.756], [9.996, 4.015, 23.456], [8.245, 5.132, 23.737], [1.245, 1.25, 25.232], [4.74, 8.936, 25.276], [9.991, 1.569, 21.143], [4.743, 1.25, 25.231], [8.953, 4.933, 15.703], [4.736, 2.674, 21.397], [6.622, 7.442, 16.499], [1.246, 2.678, 21.458], [6.493, 9.274, 23.468], [8.246, 3.694, 25.27], [6.493, 1.301, 23.274], [6.491, 7.792, 24.847], [6.221, 2.254, 16.56], [8.217, 9.351, 20.003], [2.966, 2.949, 19.593], [4.742, 5.131, 23.739], [2.991, 9.27, 23.465], [8.224, 7.92, 21.409], [9.993, 1.296, 23.275], [1.264, 7.919, 21.402], [8.24, 6.497, 25.211], [1.024, 6.887, 16.749], [2.992, 1.552, 21.122], [1.259, 5.404, 21.612], [1.102, 9.093, 17.48], [4.741, 3.693, 25.272], [8.233, 4.144, 19.834], [4.745, 9.379, 20.006], [6.49, 6.768, 21.109], [3.426, 9.32, 15.666], [1.052, 7.973, 17.137], [5.598, 3.078, 17.073], [2.984, 0.16, 19.658], [9.548, 1.378, 17.797], [6.502, 0.153, 19.666], [9.945, 3.594, 14.181], [8.256, 4.194, 17.696], [6.451, 5.406, 19.644], [4.792, 9.642, 17.512], [10.077, 2.961, 19.587], [8.841, 4.009, 16.579], [2.99, 8.204, 19.556], [10.076, 6.966, 14.128], [2.897, 3.448, 12.594], [8.196, 8.862, 17.458], [4.093, 9.474, 16.597], [9.372, 7.772, 14.574], [7.392, 8.129, 17.013], [8.249, 5.396, 21.532], [9.321, 2.828, 16.262]]}, "run_times": ["melt and quench of 2 cells with the learned potential PET-MAD, 64 runs (165 atoms): 2,186 to 5,695 s each on 4 vCPUs (AMD EPYC, Intel Xeon).", "r²SCAN relaxation, 126 runs (165 atoms): 220 to 1,682 s each on 16 vCPUs (AMD EPYC, Intel Xeon).", "HSE06 single point, 4 runs (165 atoms): 579 to 944 s each on 16 vCPUs (AMD EPYC, Intel Xeon)."]}